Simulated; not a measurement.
{"series": "On the (111) face of a bixbyite oxide, a metal atom takes 2 HCOO", "what_changes": "the compound", "about": "These values are gathered from the members' own records, and the series may have further members that aren't given here. A pair of members is compared in the methods that have both. The methods disagree on it if two put it in opposite orders, each by more than any stated margin, and it's otherwise too close to tell if one is within that margin. Signs are counted likewise. A percentage is null where the mean size is within the margin. Agreement between methods doesn't show that they're right.", "quantities": [{"quantity": "the energy to take up the last ligand from its acid, in eV", "methods_and_checks": ["A model of a step in thermal atomic layer etching. Materials and reagents are varied systematically, so this pair needn't be a known or workable etch. Each value is the energy of its equation's right side less the left, so a large positive one is a very unfavourable step. What isn't in square brackets is a gas. Each gas is the one written molecule, though some would condense or form dimers, as those of Al and Ga do strongly. Plane-wave PAW DFT, with no zero-point terms. Learned potentials proposed the structures, r²SCAN+rVV10 converged them, and any other method is a single point on those. RPBE has no dispersion term, so can put a state that dispersion binds, as it does a large adsorbed molecule, far too high. This sort missed our check against whether acetylacetone etches oxide powders continuously, a little or not at all, which tests only an order. Over 9 cases, the energy of an atom's whole removal from one flat face in r²SCAN+rVV10 put 7 of 20 like pairs (35%) in the measured order, where the mark was 75% and chance gives 50%. So these energies alone don't tell which oxides an acid etches. No other acid was tested. Split afterwards, 4 of 6 pairs of one valence were right, but only 3 of the other 14. The likely reason is that these energies lack the entropy of the gas that is used up, and so favour a metal that takes more ligands. With two or more ligands on the atom, one search alone can miss a far lower form. "], "members": [{"member": "In₂O₃", "note": "[In with 1 HCOO, 1 H] + HCOOH → [In with 2 HCOO, 2 H]. With 2 HCOO, 1 of the surface's own O has changed site. That state's energy includes this, on which the methods can differ much. By a learned potential, the surface with 2 HCOO on its In atom and 2 H on its O atoms is metastable by about 0.8 eV.", "r²SCAN+rVV10": -1.53, "HSE06-D3(BJ)": -1.4, "rev-vdW-DF2": -1.16, "RPBE": -0.49, "ωB97M-V": -1.56}, {"member": "Sc₂O₃", "note": "[Sc with 1 HCOO, 1 H] + HCOOH → [Sc with 2 HCOO, 2 H]. With 2 HCOO, 1 of the surface's own O has changed site. That state's energy includes this, on which the methods can differ much. By a learned potential, the surface with 2 HCOO on its Sc atom and 2 H on its O atoms is metastable by about 0.6 eV.", "r²SCAN+rVV10": -2.08, "HSE06-D3(BJ)": -2.02, "rev-vdW-DF2": -1.8, "RPBE": -1.08, "ωB97M-V": -2.18}, {"member": "Y₂O₃", "note": "[Y with 1 HCOO, 1 H] + HCOOH → [Y with 2 HCOO, 2 H]. With 2 HCOO, 1 of the surface's own O has changed site. That state's energy includes this, on which the methods can differ much. By a learned potential, the surface with 2 HCOO on its Y atom and 2 H on its O atoms is metastable by about 0.8 eV.", "r²SCAN+rVV10": -2.56, "HSE06-D3(BJ)": -2.51, "rev-vdW-DF2": -2.3, "RPBE": -1.7, "ωB97M-V": -2.67}], "agreement": {"margin": 0.03, "all methods but RPBE": {"on_each_member's_sign": {"agree": 3, "disagree": 0}, "on_each_pair's_order": {"agree": 3, "disagree": 0}}, "all methods": {"on_each_member's_sign": {"agree": 3, "disagree": 0}, "on_each_pair's_order": {"agree": 3, "disagree": 0}}, "HSE06-D3(BJ) against r²SCAN+rVV10": {"on_each_member's_sign": {"agree": 3, "disagree": 0}, "on_each_pair's_order": {"agree": 3, "disagree": 0}, "mean_difference": 0.08, "mean_absolute_difference_as_percent_of_the_mean_size": 3.9, "mean_absolute_difference_in_changes_between_members_as_percent_of_their_mean_size": 7.8}, "rev-vdW-DF2 against r²SCAN+rVV10": {"on_each_member's_sign": {"agree": 3, "disagree": 0}, "on_each_pair's_order": {"agree": 3, "disagree": 0}, "mean_difference": 0.303, "mean_absolute_difference_as_percent_of_the_mean_size": 14.7, "mean_absolute_difference_in_changes_between_members_as_percent_of_their_mean_size": 10.7}, "ωB97M-V against r²SCAN+rVV10": {"on_each_member's_sign": {"agree": 3, "disagree": 0}, "on_each_pair's_order": {"agree": 3, "disagree": 0}, "mean_difference": -0.08, "mean_absolute_difference_as_percent_of_the_mean_size": 3.9, "mean_absolute_difference_in_changes_between_members_as_percent_of_their_mean_size": 7.8}, "RPBE against r²SCAN+rVV10": {"on_each_member's_sign": {"agree": 3, "disagree": 0}, "on_each_pair's_order": {"agree": 3, "disagree": 0}, "mean_difference": 0.967, "mean_absolute_difference_as_percent_of_the_mean_size": 47.0, "mean_absolute_difference_in_changes_between_members_as_percent_of_their_mean_size": 17.5}}}]}